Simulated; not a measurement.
{"material": "amorphous Al₇₁Mg₂₉ oxide", "family": "silicate glasses and oxynitrides", "design": {"base": "Al", "second": "Mg", "second_percent": 29, "third": null, "third_percent": 0, "fourth": null, "fourth_percent": 0, "nitrogen": 0}, "nominal_atomic_percent": {"Al": 30.15, "Mg": 12.31, "O": 57.54}, "method": "One cell of this glass, which learned potentials quenched from the melt and DFT then relaxed. One cell's values scatter about the glass's. Springs kept the hot anions from pairing. So fast a quench leaves more disorder than a real glass has, and the composition may really crystallise or unmix. VASP then calculated the cells in r²SCAN+rVV10 at one k-point, without spin. A cell counts as relaxed if no force is over 0.15 eV/Å. A learned potential proposes how the ions follow a strain or a field, and directions in which it slides are pinned. That can leave one cell's modulus a fifth too high. The moduli are Voigt's averages, an upper bound. Neighbours are counted within 1.32 times the cation's usual distance to its three nearest anions, and their means are over the cations. The mean bond length averages each kind of bond's median. The formation energy is from the elements' crystals and molecules, whose runs had their own cutoff and k-meshes, with no correction. The electrons' responses are plain r²SCAN's. The spectrum is of independent electrons on a finer mesh, with the empty bands raised by HSE06's shift. Tauc's line is fitted where α is 30,000 to 200,000 per cm, and no gap is given where it ends well below the cells' lowest transitions. The index is at 633 nm, from ε∞ in a finite field, with that spectrum's dispersion.", "check_against_measurements": {"summary": "Against measurements on dense films and bulk glasses of oxides and oxynitrides, this method's mean error, and its root-mean-square error in a change, were: density 1% low and 5% (45 cases); Young's modulus 18% low and 21% (29 cases); index 1% high and 3% (34 cases); dielectric constant κ 3% low and 37% (76 cases); Tauc gap 13% low and 23% (31 cases, and 1 with no value). Over amorphous materials of all sorts, they were 1% high and 2% for 50 bond lengths, and 1% high and 13% for 53 coordination numbers. No formation energy or thermal conductivity was compared.", "properties": {"density": {"bar": "met", "least_change_taken_as_resolved": "12%"}, "Young's modulus": {"bar": "missed, with an error in a change of 21% (23% among films), against a bar of 11% and 64% for predicting no change", "least_change_taken_as_resolved": "26%"}, "refractive index": {"bar": "missed, with an error in a change of 4.1% among films, against a bar of 3.5% and 19% for predicting no change", "least_change_taken_as_resolved": "7%"}, "dielectric constant κ": {"bar": "missed, with an error in a change of 37% (45% among films), against a bar of 15% and 90% for predicting no change", "least_change_taken_as_resolved": "45%"}, "Tauc gap": {"bar": "missed, with an error in a change of 23%, against a bar of 9% and 39% for predicting no change", "least_change_taken_as_resolved": "26%"}, "mean bond length": {"bar": "missed, with an error in a change of 2.7% among films, against a bar of 2% and 22% for predicting no change", "least_change_taken_as_resolved": "4%"}, "mean coordination number": {"bar": "missed, with an error in a change of 13% (15% among films), against a bar of 10% and 69% for predicting no change", "least_change_taken_as_resolved": "17%"}}}, "atoms_in_the_cell": {"Al": 30, "Mg": 12, "O": 57}, "density_g_per_cm3": 3.008, "youngs_modulus_gpa": 147.463, "mean_coordination": 4.524, "mean_bond_length_angstrom": 1.864, "formation_energy_ev_per_atom": -3.164, "static_dielectric_constant": 8.266, "refractive_index": 1.653, "tauc_gap_ev": 5.052, "bulk_modulus_gpa": 114.793, "shear_modulus_gpa": 57.338, "electronic_dielectric_constant": 2.689, "hse06_gap_between_levels_at_gamma_ev": 5.023, "failures": [], "structure_from_the_learned_potential": {"cubic_cell_side_angstrom": 10.356, "positions_angstrom": {"Al": [[10.264, 1.366, 7.056], [6.226, 1.697, 2.683], [2.636, 4.334, 1.289], [4.544, 9.712, 3.871], [1.378, 0.994, 9.955], [7.692, 9.18, 3.411], [6.958, 1.606, 10.124], [3.824, 2.367, 3.602], [3.886, 6.873, 4.808], [2.965, 7.71, 2.111], [7.201, 7.39, 8.252], [7.087, 9.716, 5.938], [1.337, 5.395, 3.381], [10.351, 7.787, 2.1], [5.722, 4.251, 0.792], [0.14, 5.273, 0.38], [5.069, 0.648, 7.827], [5.504, 4.949, 7.939], [2.729, 1.13, 5.935], [2.467, 5.415, 8.592], [9.384, 3.935, 4.888], [0.672, 2.672, 2.617], [6.135, 4.351, 4.875], [9.471, 8.905, 6.555], [4.147, 7.858, 7.872], [7.125, 9.321, 0.688], [9.882, 5.865, 7.603], [9.345, 6.866, 4.673], [8.094, 4.635, 9.414], [4.185, 9.965, 10.318]], "Mg": [[1.58, 7.229, 6.392], [9.097, 1.269, 4.209], [2.192, 4.273, 5.806], [9.256, 9.382, 9.288], [8.005, 4.271, 2.4], [7.309, 2.46, 7.244], [1.209, 9.798, 4.214], [6.256, 6.854, 3.114], [3.836, 2.662, 9.153], [1.601, 8.139, 9.907], [9.937, 2.86, 9.653], [9.793, 0.363, 1.508]], "O": [[10.25, 7.686, 7.795], [8.25, 0.368, 0.162], [3.354, 8.571, 0.634], [2.585, 2.953, 2.523], [8.624, 9.917, 5.095], [4.133, 8.002, 3.41], [0.781, 1.883, 8.506], [8.794, 4.719, 0.693], [2.772, 7.155, 8.695], [0.804, 3.987, 4.433], [6.316, 5.296, 1.993], [7.774, 4.534, 4.359], [4.1, 3.781, 0.496], [1.354, 5.402, 7.241], [7.587, 8.302, 9.68], [2.341, 6.032, 4.776], [1.848, 4.823, 10.09], [9.538, 5.57, 5.858], [3.103, 0.982, 10.113], [3.542, 1.318, 7.437], [0.431, 0.928, 3.183], [6.054, 9.364, 4.625], [6.624, 2.674, 1.222], [5.799, 0.133, 0.407], [3.146, 10.233, 4.77], [4.627, 9.418, 8.566], [7.57, 0.675, 3.034], [8.09, 5.908, 8.138], [7.867, 7.506, 4.115], [6.293, 4.685, 9.523], [0.609, 9.794, 10.178], [3.808, 4.441, 8.03], [3.143, 2.663, 5.181], [0.163, 8.167, 5.285], [6.534, 8.573, 2.128], [5.248, 5.845, 4.669], [9.286, 2.98, 3.218], [1.502, 8.49, 2.676], [6.444, 0.711, 6.769], [2.751, 5.938, 2.181], [1.034, 0.713, 5.924], [9.113, 8.998, 2.182], [10.213, 6.4, 3.22], [6.205, 3.992, 6.63], [0.812, 4.423, 1.873], [8.09, 2.774, 9.091], [9.955, 4.716, 9.001], [5.543, 6.778, 7.953], [9.378, 10.326, 7.608], [4.646, 0.867, 2.905], [7.705, 8.381, 6.902], [9.155, 2.493, 6.092], [5.675, 1.903, 8.902], [5.526, 3.012, 3.781], [3.535, 7.813, 6.248], [0.31, 7.028, 0.539], [0.464, 1.996, 0.8]]}}, "structure_relaxed_by_dft": {"cubic_cell_side_angstrom": 10.358, "positions_angstrom": {"Al": [[10.261, 1.372, 7.058], [6.229, 1.694, 2.675], [2.635, 4.331, 1.289], [4.54, 9.717, 3.861], [1.385, 1.0, 9.956], [7.692, 9.182, 3.405], [6.955, 1.605, 10.125], [3.83, 2.366, 3.606], [3.883, 6.875, 4.814], [2.964, 7.71, 2.116], [7.204, 7.39, 8.253], [7.083, 9.712, 5.934], [1.331, 5.392, 3.377], [10.349, 7.784, 2.099], [5.726, 4.248, 0.794], [0.144, 5.271, 0.379], [5.066, 0.647, 7.827], [5.512, 4.949, 7.945], [2.723, 1.13, 5.937], [2.474, 5.408, 8.6], [9.38, 3.934, 4.892], [0.669, 2.681, 2.631], [6.142, 4.359, 4.879], [9.475, 8.912, 6.553], [4.151, 7.855, 7.883], [7.131, 9.325, 0.686], [9.89, 5.868, 7.61], [9.331, 6.854, 4.674], [8.1, 4.638, 9.415], [4.191, 9.968, 10.331]], "Mg": [[1.569, 7.221, 6.376], [9.093, 1.269, 4.204], [2.178, 4.269, 5.799], [9.262, 9.389, 9.285], [8.013, 4.293, 2.404], [7.298, 2.449, 7.253], [1.211, 9.806, 4.206], [6.26, 6.855, 3.112], [3.838, 2.657, 9.157], [1.61, 8.145, 9.913], [9.938, 2.856, 9.658], [9.806, 0.367, 1.506]], "O": [[10.256, 7.69, 7.789], [8.258, 0.373, 0.158], [3.36, 8.576, 0.646], [2.588, 2.964, 2.534], [8.621, 9.92, 5.088], [4.121, 8.006, 3.423], [0.783, 1.886, 8.506], [8.801, 4.722, 0.696], [2.785, 7.145, 8.717], [0.797, 3.982, 4.426], [6.316, 5.295, 1.999], [7.779, 4.565, 4.363], [4.102, 3.785, 0.496], [1.363, 5.403, 7.246], [7.596, 8.307, 9.677], [2.338, 6.03, 4.772], [1.844, 4.801, 10.088], [9.554, 5.568, 5.864], [3.109, 0.982, 10.119], [3.535, 1.312, 7.441], [0.425, 0.931, 3.185], [6.051, 9.374, 4.615], [6.622, 2.674, 1.218], [5.807, 0.137, 0.404], [3.146, 10.242, 4.766], [4.62, 9.42, 8.576], [7.575, 0.671, 3.021], [8.098, 5.91, 8.141], [7.862, 7.508, 4.106], [6.299, 4.683, 9.528], [0.615, 9.798, 10.171], [3.821, 4.437, 8.043], [3.142, 2.666, 5.184], [0.15, 8.166, 5.276], [6.534, 8.569, 2.122], [5.246, 5.847, 4.67], [9.277, 2.984, 3.224], [1.498, 8.49, 2.679], [6.44, 0.705, 6.767], [2.743, 5.942, 2.18], [1.027, 0.713, 5.925], [9.117, 9.003, 2.174], [10.207, 6.399, 3.219], [6.214, 3.996, 6.633], [0.811, 4.421, 1.873], [8.089, 2.775, 9.092], [9.96, 4.713, 8.997], [5.547, 6.773, 7.955], [9.378, 10.332, 7.606], [4.646, 0.87, 2.897], [7.708, 8.381, 6.901], [9.151, 2.497, 6.1], [5.676, 1.904, 8.899], [5.54, 3.004, 3.792], [3.528, 7.807, 6.259], [0.325, 7.026, 0.542], [0.473, 1.994, 0.801]]}}, "run_times": ["melt and quench on the learned potential PET-MAD-S 1.6 (with VASP's single points, to correct its pressure), 6 runs (99 to 101 atoms): 4,932 to 6,639 s each on 4 vCPUs (AMD EPYC, Intel Xeon).", "r²SCAN+rVV10 relaxation in VASP, 6 runs (99 to 101 atoms): 154 to 302 s each on 16 vCPUs (AMD EPYC, Intel Xeon).", "r²SCAN response to a field in VASP, 4 runs (99 to 101 atoms): 355 to 683 s each on 16 vCPUs (AMD EPYC, Intel Xeon).", "r²SCAN+rVV10 force constants in VASP, 4 runs (99 to 101 atoms): 404 to 866 s each on 16 vCPUs (AMD EPYC).", "r²SCAN+rVV10 elastic constants in VASP, 6 runs (99 to 101 atoms): 502 to 1,217 s each on 16 vCPUs (AMD EPYC).", "HSE06 levels in VASP, 4 runs (99 to 101 atoms): 83 to 135 s each on 16 vCPUs (AMD EPYC, Intel Xeon).", "r²SCAN optical spectrum in VASP, 4 runs (99 to 101 atoms): 319 to 398 s each on 16 vCPUs (AMD EPYC)."]}